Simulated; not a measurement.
{"what": "The passage of one Cs atom through monolayer 1H-MoSe₂ with two neighbouring empty Se columns.", "series": ["Metals through monolayer 1H-MoSe₂ with two neighbouring empty Se columns (the metal changes)", "Cs through openings in monolayer 1H-MoSe₂ (the opening changes)"], "method": "Plane-wave PAW DFT in our DFT code, with a smooth cutoff about 450 eV, Gaussian smearing of 0.01 eV, a dipole correction and a search for lower electronic states at each minimum and top. Structures, and every value that names no other method, are from r²SCAN+rVV10 on Γ alone, at its own lattice constant. The values of HSE06+rVV10, rev-vdW-DF2, RPBE are single points at those structures, and not their own minima or saddles. HSE06's rVV10 has our DFT code's own fitted damping. RPBE has no dispersion. Each value under energies includes the change that r²SCAN+rVV10 gave on a Γ-centred 3×3 k-mesh. The periodic cell is neutral, with one guest, and the sheet free-standing, with no substrate, metal film or field. Energies are static, with no zero-point or thermal terms, and with collinear spin and no spin–orbit coupling.", "search": "The learned potential PET-MAD-S 1.6 proposed the structures: it dropped the atom on up to ten spots of each face (or of one, where they're alike) and put it at 16 random places in the sheet, all within 3.1 Å of the defect's middle, and relaxed 14 ways through, of which 1 had its minima relaxed in DFT. The minima and tops given here were then relaxed in r²SCAN+rVV10, with every atom free and the cell fixed, the tops by a climbing elastic band. The atom was also dropped into the widest channel in r²SCAN+rVV10 itself. The path is the lowest over all those hops, which may be joined through copies by symmetry. Hops that looked far lower than the highest weren't climbed. No path was tried on which the atom stays behind in place of one of the sheet's, so a lower route may exist. The landings and the path were chosen on the coarser k-mesh. In choosing the deepest minimum, one more within 0.15 eV of the lowest was also compared on the finer one.", "lab_check": "The barriers are unchecked, as we found no measured one for a metal's passage through a known opening. Against related measurements, mostly on supported sheets or bulk crystals, r²SCAN+rVV10 missed two of our marks. Taking a top under the free atom's energy plus 0.3 eV as passable, it gave 4 of 5 reported outcomes (3 of them inferred with DFT's help), but not the only one that was blocked, Au at bilayer silica. For K on graphene it gave a binding 46% (0.46 eV) stronger, and a height just over 7% lower, than those on graphite, against marks of 25% and 7%. It met our marks on 6 bond lengths in graphene's holes (1.2% off on average; 4 are EXAFS fits of N-doped carbon powders) and on adatoms' sites and magnetism (5 of 6 right, but not Co's site).", "known_errors": "The search can miss a lower path or minimum. A second one, with other random starts and twice the effort, moved 5 of 58 random cases' barriers by over 0.1 eV: one down by 0.4 eV (53%), and four up by 8 to 14%. Another learned potential led DFT to a barrier over 0.1 eV lower in 2 of 27 (by 4 to 5%), and to such a deeper minimum in 1 of 28 (by 7% of its binding). Cells about twice as large moved 10 barriers by 0.05 eV on average (1.5% of their mean, but 45% of the smallest), and their binding energies by up to 7%, though the cases that depend most on the k-mesh weren't among them. In 4 cases VASP, on the same structures, differed by up to 0.02 eV in the barrier (at most 8%) and up to 0.13 eV in the binding energy (29% of that one).", "definitions": "A minimum counts if the guest has pulled none of the sheet's atoms from its place and lies within 3.9 Å of the defect's axis, or else only where no other was found. A landing is the lowest such one that an atom dropped from that side relaxed into, which can lie within the sheet, or at which the proposed paths stopped at over 2.2 Å from the middle on that side, if the way from there has the same top. A barrier is the path's top over that landing, so it leaves out the energy to get away again afterwards. The binding energy is the free atom's and the empty sheet's, less that of the deepest minimum that counts, which needn't lie on the path. A height is over the sheet's middle plane, as that lies about the atom. The solid metal is bcc Cs.", "empty_sheet": {"cell": "Mo27Se50", "unstrained_lattice_constant_A": 3.304, "faces_are_alike": true, "widest_straight_channel_radius_to_the_nuclei_A": 2.0, "cell_moment_muB": {"r²SCAN+rVV10": 0.0, "HSE06+rVV10": 0.0, "rev-vdW-DF2": 0.0, "RPBE": 0.0}, "highest_filled_and_lowest_empty_level_from_the_upper_vacuum_eV": {"r²SCAN+rVV10": [-5.41, -4.77], "HSE06+rVV10": [-5.7, -4.52]}, "about": "This is the lowest form that was found from starts near the plain cut. One whose atoms have hopped to other sites could be lower.", "largest_move_as_the_opening_relaxed_A": 1.86}, "free_atom_moment_muB": {"r²SCAN+rVV10": 1.0, "HSE06+rVV10": 1.0, "rev-vdW-DF2": 1.0, "RPBE": 1.0}, "energies": {"barrier_from_above_eV": {"r²SCAN+rVV10": 2.92, "HSE06+rVV10": 2.24, "rev-vdW-DF2": 2.83, "RPBE": 3.51}, "binding_energy_eV": {"r²SCAN+rVV10": 3.31, "HSE06+rVV10": 3.47, "rev-vdW-DF2": 2.81, "RPBE": 2.36}, "top_over_the_free_atom_eV": {"r²SCAN+rVV10": -0.39, "HSE06+rVV10": -1.23, "rev-vdW-DF2": 0.02, "RPBE": 1.15}, "deepest_minimum_over_the_solid_metal_eV": {"r²SCAN+rVV10": -2.53}, "top_over_the_solid_metal_eV": {"r²SCAN+rVV10": 0.39}, "deepest_minimum_over_an_adatom_on_the_perfect_sheet_eV": {"r²SCAN+rVV10": -1.48, "HSE06+rVV10": -1.65, "rev-vdW-DF2": -1.34, "RPBE": -1.35}, "top_over_an_adatom_on_the_perfect_sheet_eV": {"r²SCAN+rVV10": 1.44, "HSE06+rVV10": 0.59, "rev-vdW-DF2": 1.49, "RPBE": 2.16}}, "agreement": {"barrier_from_above": "The 4 functionals span 1.27 eV (43% of r²SCAN+rVV10's value), and agree on the sign.", "binding_energy": "The 4 functionals span 1.11 eV (34% of r²SCAN+rVV10's value), and agree on the sign.", "top_over_the_free_atom": "The 4 functionals span 2.38 eV (610% of r²SCAN+rVV10's value), and differ in sign."}, "rates": {"about": "log₁₀ of the passages a second of an atom at the upper landing, by Arrhenius's law with an assumed, and not calculated, attempt frequency of 10¹³ per second. It leaves out getting away on the far side, and the atom's leaving by easier ways.", "at_100_C": {"r²SCAN+rVV10": -26.4, "HSE06+rVV10": -17.3, "rev-vdW-DF2": -25.2, "RPBE": -34.4, "spread_in_decades": 17.2}, "at_400_C": {"r²SCAN+rVV10": -8.9, "HSE06+rVV10": -3.8, "rev-vdW-DF2": -8.2, "RPBE": -13.3, "spread_in_decades": 9.5}}, "landing_from_above": {"height_A": 4.02, "nearest_neighbours_A": {"Se": [3.46, 3.56, 3.57], "Mo": [4.17]}, "guest_hirshfeld_moment_muB": 0.0, "guest_bader_charge_e": 0.87, "largest_move_of_a_sheet_atom_A": 0.18, "cell_moment_muB": {"r²SCAN+rVV10": 1.0, "HSE06+rVV10": 1.0, "rev-vdW-DF2": 1.0, "RPBE": 1.0}, "highest_filled_and_lowest_empty_level_from_the_upper_vacuum_eV": {"r²SCAN+rVV10": [-4.3, -3.83], "HSE06+rVV10": [-4.56, -3.7]}}, "top_of_the_path": {"height_A": -1.03, "nearest_neighbours_A": {"Mo": [2.99, 3.19, 3.24, 3.78, 3.81], "Se": [3.14, 3.21, 3.22, 3.32, 3.35]}, "guest_hirshfeld_moment_muB": 0.01, "guest_bader_charge_e": 0.68, "sheet_bonds_made": ["Mo–Se from 4.17 to 2.71 Å", "Mo–Se from 4.17 to 2.65 Å"], "largest_move_of_a_sheet_atom_A": 1.5, "cell_moment_muB": {"r²SCAN+rVV10": 1.0, "HSE06+rVV10": 1.0, "rev-vdW-DF2": 1.0, "RPBE": 1.0}, "highest_filled_and_lowest_empty_level_from_the_upper_vacuum_eV": {"r²SCAN+rVV10": [-5.16, -4.68], "HSE06+rVV10": [-5.5, -4.54]}, "energy_of_bending_the_sheet_alone_eV": 1.31}, "path": {"about": "From above to below, in r²SCAN+rVV10, without the finer mesh. Energies count from the landing from above, and the images' include the smearing's entropy.", "steps": [{"minimum_eV": 0.0, "height_A": 4.02, "nearest_neighbours_A": {"Se": [3.46, 3.56, 3.57], "Mo": [4.17]}}, {"hop": "not climbed, as it looked far lower than the highest"}, {"minimum_eV": 0.06, "height_A": 4.0, "nearest_neighbours_A": {"Se": [3.46, 3.61, 3.62]}}, {"hop": "not climbed, as it looked far lower than the highest"}, {"minimum_eV": 0.05, "height_A": 3.9, "nearest_neighbours_A": {"Se": [3.45, 3.54, 3.57]}}, {"hop": "climbed", "top_eV": 2.9, "images_height_A": [3.9, 3.66, 2.7, 1.01, 0.17, -1.03, -2.62, -3.57, -3.9], "images_eV": [0.05, 0.91, 1.33, 2.9, 2.82, 2.91, 1.42, 0.93, 0.05], "images_cell_moment_muB": [1.0, 1.0, 1.0, 1.0, 1.0, 1.0, 1.0, 1.0, 1.0], "its_dips_relaxed": [{"minimum_eV": 2.82, "height_A": 0.01, "nearest_neighbours_A": {"Mo": [2.83, 3.05, 3.1], "Se": [3.37, 3.38, 3.41, 3.42, 3.43, 3.44, 3.55, 3.57, 3.61]}}]}, {"minimum_eV": 0.05, "height_A": -3.9, "nearest_neighbours_A": {"Se": [3.45, 3.54, 3.57]}}, {"hop": "not climbed, as it looked far lower than the highest"}, {"minimum_eV": 0.06, "height_A": -4.0, "nearest_neighbours_A": {"Se": [3.46, 3.61, 3.62]}}, {"hop": "not climbed, as it looked far lower than the highest"}, {"minimum_eV": 0.0, "height_A": -4.02, "nearest_neighbours_A": {"Se": [3.46, 3.56, 3.57], "Mo": [4.17]}}], "crosses_this_far_from_the_axis_A": 3.5}, "structures": {"about": "Cartesian positions in Å, from r²SCAN+rVV10, of the guest and of 24 of the sheet's atoms about its way.", "cell": [[14.866, 8.583, 0.0], [-14.866, 8.583, 0.0], [0.0, 0.0, 17.0]], "empty": ["Mo 4.09 -3.28 0.00", "Mo 2.14 -0.85 0.00", "Se 3.93 -1.35 1.68", "Se 3.93 -1.35 -1.68", "Mo 5.65 -0.39 0.00", "Mo -0.38 -0.86 0.00", "Mo -2.23 2.57 0.00", "Mo 0.11 2.32 0.00", "Se 0.83 0.56 1.72", "Se 0.83 0.56 -1.72", "Mo -0.78 5.26 0.00", "Se 0.81 4.11 1.64", "Se 0.81 4.11 -1.64", "Mo 4.16 2.47 0.00", "Se 5.73 1.48 1.66", "Se 5.73 1.48 -1.66", "Mo 2.55 5.16 0.00", "Se 4.18 4.30 1.67", "Se 4.18 4.30 -1.67", "Mo 0.88 -3.24 0.00", "Se 2.47 -4.24 1.67", "Se 2.47 -4.24 -1.67", "Se -2.21 -1.35 1.67", "Se -2.21 -1.35 -1.67"], "landing_from_above": ["Cs -1.32 1.89 4.02", "Mo 4.08 -3.27 -0.01", "Mo 2.13 -0.87 -0.02", "Se 3.93 -1.33 1.65", "Se 3.93 -1.34 -1.69", "Mo 5.66 -0.38 -0.01", "Mo -0.39 -0.88 0.01", "Mo -2.24 2.57 0.01", "Mo 0.10 2.32 0.00", "Se 0.87 0.54 1.70", "Se 0.80 0.54 -1.71", "Mo -0.78 5.26 0.01", "Se 0.82 4.10 1.65", "Se 0.82 4.10 -1.62", "Mo 4.33 2.54 -0.01", "Se 5.78 1.45 1.70", "Se 5.79 1.46 -1.72", "Mo 2.54 5.16 0.01", "Se 4.17 4.33 1.72", "Se 4.17 4.35 -1.71", "Mo 0.87 -3.24 0.00", "Se 2.47 -4.22 1.66", "Se 2.47 -4.23 -1.68", "Se -2.23 -1.37 1.69", "Se -2.22 -1.37 -1.66"], "top_of_the_path": ["Cs 3.02 1.78 -1.13", "Mo 4.08 -3.28 -0.01", "Mo 1.91 -1.03 -0.09", "Se 3.89 -1.26 1.53", "Se 3.95 -1.39 -1.72", "Mo 5.84 -0.57 -0.09", "Mo -0.68 -0.93 0.05", "Mo -2.30 2.51 0.02", "Mo -0.02 2.20 -0.09", "Se 0.69 0.44 1.64", "Se 0.35 0.29 -1.85", "Mo -0.80 5.23 -0.01", "Se 0.85 4.04 1.51", "Se 0.75 4.14 -1.70", "Mo 5.48 3.17 -0.15", "Se 5.87 1.36 1.53", "Se 6.14 1.31 -1.79", "Mo 2.44 5.36 -0.10", "Se 4.12 4.42 1.53", "Se 4.22 4.68 -1.80", "Mo 0.90 -3.25 0.04", "Se 2.48 -4.18 1.72", "Se 2.44 -4.21 -1.68", "Se -2.42 -1.44 1.78", "Se -2.46 -1.48 -1.63"]}, "run_times": ["relaxation with r²SCAN+rVV10 in our DFT code (3 atoms): 7 s on 8 vCPUs (AMD EPYC).", "starting structures, relaxed by the learned potential PET-MAD-S 1.6 (77 atoms): 75 s on 4 vCPUs (AMD EPYC).", "r²SCAN+rVV10 relaxations in our DFT code, with searches for lower electronic states, 24 runs (77 to 78 atoms): 185 to 1,369 s each on 16 vCPUs (AMD EPYC, AMD EPYC 9755, Intel Xeon).", "a search for resting places and paths, by the learned potential PET-MAD-S 1.6 (78 atoms): 1,177 s on 8 vCPUs (AMD EPYC).", "r²SCAN+rVV10 climbing elastic band in our DFT code, with a search for lower electronic states at its top (78 atoms): 2,608 s on 16 vCPUs (AMD EPYC).", "single points in our DFT code, with searches for lower electronic states, by r²SCAN+rVV10, rev-vdW-DF2, RPBE, 5 runs (1 to 78 atoms): 65 to 1,755 s each on 16 vCPUs (AMD EPYC, AMD EPYC 9755, Intel Xeon).", "HSE06+rVV10 single point in our DFT code, started from r²SCAN+rVV10's, with searches for lower electronic states, 2 runs (78 atoms): 43 to 59 s each on one H100.", "single points in our DFT code, with searches for lower electronic states, by r²SCAN+rVV10 (77 atoms): 394 s on 16 vCPUs (AMD EPYC 9755).", "HSE06+rVV10 single point in our DFT code, started from r²SCAN+rVV10's, with searches for lower electronic states, 2 runs (1 to 77 atoms): 26 to 102 s each on one H200.", "r²SCAN+rVV10 relaxation of the solid metal in our DFT code (1 atoms): 25 s on 8 vCPUs (Intel Xeon)."]}